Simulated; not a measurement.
{"series": "XPS lines: F, at the vacancy that O213 leaves in a stack of amorphous HfO₂ on amorphous InGa₃Zn₂O₈, and in stacks made from the same glass, by the channel's share of In among In and Ga", "what_changes": "the channel's share of In among In and Ga, and with it the glass's own bonds and built-in field, as it rearranged when its cations were replaced. So a change between members is partly an accident of this small cell, and needn't have the sign of the mean over a film. The atom with the hole differs too, as each member says", "about": "These values are gathered from the members' own records, and the series may have further members that aren't given here. A pair of members is compared in the methods that have both. The methods disagree on it if two put it in opposite orders, each by more than any stated margin, and it's otherwise too close to tell if one is within that margin. Signs are counted likewise. A percentage is null where the mean size is within the margin. Agreement between methods doesn't show that they're right.", "quantities": [{"quantity": "the added atom's F 1s binding energy from the valence edge of the first layer, in eV, with the defect in charge +1", "methods_and_checks": [{"for": ["25%: a vacancy of O, with F (built at O213), 1.1 Å into the amorphous InGa₃Zn₂O₈ from interface 1: F261, added, with bonds to one Hf"], "about": "XPS binding energies by ΔSCF in VASP 6.6.1, with plane waves to 420 eV and PAW potentials, in the screened hybrid HSE06, the meta-GGA r²SCAN and the GGA PBEsol, each self-consistent. A binding energy is the total energy with one core electron taken from one atom, less the ground state's, with the atoms held. The valence electrons relax about the hole. The hole is spherical and has no spin, and the other core electrons are frozen, so there are no multiplets, spin–orbit splittings, satellites or widths. The structures were relaxed beforehand in our DFT code's HSE06. The runs have the one k-point (¼, ¼, ¼). The electron leaves the cell, and the hole's periodic images are removed by this study's own solution of Komsa and Pasquarello's model, with the layers' calculated optical permittivities. That leaves a lone hole at its nearest interface, with the thick layer on each side going on for ever, and with any layer of under 8.5 Å between them as it is. No layer has free carriers. The defect has the lowest form that a search found near its site, from starts that were built by rule or proposed by learned potentials. It's named as it was built, and its bonds show what it became. Only a few of the added and near atoms have a hole. Most near ones were picked for a bond to an added atom or for the largest change of their potential in our DFT code, so they aren't typical. Each charge has the spin that a search for lower electronic states found in our DFT code, and keeps it with the hole. Of the charges that stayed at the defect, those given are up to three that HSE06 has lowest as the Fermi level crosses the upper half of the gap of amorphous InGa₃Zn₂O₈, with the one at its top, and the neutral one of a bare O vacancy. None under −4 was tried, and those over +4 only for some impurities and added protons. The defect's own images are removed by that model too, with static permittivities, and its cell is lined up with the clean stack at the far atoms. Each binding energy is calculated as a difference from the same line in a gas, and put on an absolute scale by the measured F 1s at 694.23 eV in HF (as given in Huang, J. Chem. Theory Comput., 20, 7990, 2024). A shift uses no measured value. The valence edge of amorphous InGa₃Zn₂O₈ is its bulk's, at the layer's middle in the clean stack, in each functional's own bands, and a crystal's includes spin–orbit coupling. Its distance from this cell's last filled level is our DFT code's, with r²SCAN's for PBEsol. A measurement from the Fermi level is higher by that level's height over the edge. Against measurements, this study's HSE06 values (r²SCAN's at metals) were off on average by 0.32 eV (28.4%) in 55 shifts of atoms at interfaces or defects (with the right sign in 50 of the 51 of 0.3 eV or more), 0.33 eV (12.1%) in 16 shifts between layers (with the right sign in 16 of the 16 of 0.3 eV or more) and 0.42 eV (42% of a typical shift of 1 eV) in 38 lines counted from another element's or from a metal's Fermi level. Our marks are 25% with nine right signs in ten for each of the first two groups, and 0.5 eV for the third. By those, the first misses. Without GeO₂'s values, whose miss led us to change Ge's PAW file, the first group was 0.29 eV (26.6%) off, and the first misses. 49 more measured values have no calculated one. A measured peak's assignment to a bonding is itself often inferred, and some were measured on another shell, as Ga's and Ge's 3d. As a test of the frozen core, HSE06's shifts between gas molecules were set against all-electron ΔSCF in PySCF: F 1s was, on average over 9 shifts, 0.05 eV (3%) off, mostly too large. Each value is one atom's, in one small model, and atoms of one bonding differ by a few tenths of an eV in a glass. The core is frozen but for the hole."}, {"for": ["50%: a vacancy of O, with F (built at O213), 0.9 Å into the amorphous InGaZnO₄ from interface 1: F261, added, with bonds to one Hf, one In and one Zn"], "about": "XPS binding energies by ΔSCF in VASP 6.6.1, with plane waves to 420 eV and PAW potentials, in the screened hybrid HSE06, the meta-GGA r²SCAN and the GGA PBEsol, each self-consistent. A binding energy is the total energy with one core electron taken from one atom, less the ground state's, with the atoms held. The valence electrons relax about the hole. The hole is spherical and has no spin, and the other core electrons are frozen, so there are no multiplets, spin–orbit splittings, satellites or widths. The structures were relaxed beforehand in our DFT code's HSE06. The runs have the one k-point (¼, ¼, ¼). The electron leaves the cell, and the hole's periodic images are removed by this study's own solution of Komsa and Pasquarello's model, with the layers' calculated optical permittivities. That leaves a lone hole at its nearest interface, with the thick layer on each side going on for ever, and with any layer of under 8.5 Å between them as it is. No layer has free carriers. The defect has the lowest form that a search found near its site, from starts that were built by rule or proposed by learned potentials. It's named as it was built, and its bonds show what it became. Only a few of the added and near atoms have a hole. Most near ones were picked for a bond to an added atom or for the largest change of their potential in our DFT code, so they aren't typical. Each charge has the spin that a search for lower electronic states found in our DFT code, and keeps it with the hole. Of the charges that stayed at the defect, those given are up to three that HSE06 has lowest as the Fermi level crosses the upper half of the gap of amorphous InGaZnO₄, with the one at its top, and the neutral one of a bare O vacancy. None under −4 was tried, and those over +4 only for some impurities and added protons. The defect's own images are removed by that model too, with static permittivities, and its cell is lined up with the clean stack at the far atoms. Each binding energy is calculated as a difference from the same line in a gas, and put on an absolute scale by the measured F 1s at 694.23 eV in HF (as given in Huang, J. Chem. Theory Comput., 20, 7990, 2024). A shift uses no measured value. The valence edge of amorphous InGaZnO₄ is its bulk's, at the layer's middle in the clean stack, in each functional's own bands, and a crystal's includes spin–orbit coupling. Its distance from this cell's last filled level is our DFT code's, with r²SCAN's for PBEsol. A measurement from the Fermi level is higher by that level's height over the edge. Against measurements, this study's HSE06 values (r²SCAN's at metals) were off on average by 0.32 eV (28.4%) in 55 shifts of atoms at interfaces or defects (with the right sign in 50 of the 51 of 0.3 eV or more), 0.33 eV (12.1%) in 16 shifts between layers (with the right sign in 16 of the 16 of 0.3 eV or more) and 0.42 eV (42% of a typical shift of 1 eV) in 38 lines counted from another element's or from a metal's Fermi level. Our marks are 25% with nine right signs in ten for each of the first two groups, and 0.5 eV for the third. By those, the first misses. Without GeO₂'s values, whose miss led us to change Ge's PAW file, the first group was 0.29 eV (26.6%) off, and the first misses. 49 more measured values have no calculated one. A measured peak's assignment to a bonding is itself often inferred, and some were measured on another shell, as Ga's and Ge's 3d. As a test of the frozen core, HSE06's shifts between gas molecules were set against all-electron ΔSCF in PySCF: F 1s was, on average over 9 shifts, 0.05 eV (3%) off, mostly too large. Each value is one atom's, in one small model, and atoms of one bonding differ by a few tenths of an eV in a glass. The core is frozen but for the hole."}], "members": [{"member": "25%: a vacancy of O, with F (built at O213), 1.1 Å into the amorphous InGa₃Zn₂O₈ from interface 1: F261, added, with bonds to one Hf", "note": "With the defect in charge +1, 21 bonds beyond the defect's own atoms have formed or broken, so the changes include a rearrangement of the stack.", "HSE06": 681.69, "r²SCAN": 682.56, "PBEsol": 682.71}, {"member": "50%: a vacancy of O, with F (built at O213), 0.9 Å into the amorphous InGaZnO₄ from interface 1: F261, added, with bonds to one Hf, one In and one Zn", "note": "With the defect in charge +1, 29 bonds beyond the defect's own atoms have formed or broken, so the changes include a rearrangement of the stack.", "HSE06": 681.46, "r²SCAN": 682.34, "PBEsol": 682.46}], "agreement": {"margin": 0.1, "all methods": {"on_each_member's_sign": {"agree": 2, "disagree": 0}, "on_each_pair's_order": {"agree": 1, "disagree": 0}}, "r²SCAN against HSE06": {"on_each_member's_sign": {"agree": 2, "disagree": 0}, "on_each_pair's_order": {"agree": 1, "disagree": 0}, "mean_difference": 0.875, "mean_absolute_difference_as_percent_of_the_mean_size": 0.1, "mean_absolute_difference_in_changes_between_members_as_percent_of_their_mean_size": 4.3}, "PBEsol against HSE06": {"on_each_member's_sign": {"agree": 2, "disagree": 0}, "on_each_pair's_order": {"agree": 1, "disagree": 0}, "mean_difference": 1.01, "mean_absolute_difference_as_percent_of_the_mean_size": 0.1, "mean_absolute_difference_in_changes_between_members_as_percent_of_their_mean_size": 8.7}}}, {"quantity": "the change that the defect makes in an atom's Hf 4f binding energy, in eV, with the defect in charge +1", "methods_and_checks": [{"for": ["25%: a vacancy of O, with F (built at O213), 1.1 Å into the amorphous InGa₃Zn₂O₈ from interface 1: Hf161, bonded to the added F, with bonds to five O and one F"], "about": "XPS binding energies by ΔSCF in VASP 6.6.1, with plane waves to 420 eV and PAW potentials, in the screened hybrid HSE06, the meta-GGA r²SCAN and the GGA PBEsol, each self-consistent. A binding energy is the total energy with one core electron taken from one atom, less the ground state's, with the atoms held. The valence electrons relax about the hole. The hole is spherical and has no spin, and the other core electrons are frozen, so there are no multiplets, spin–orbit splittings, satellites or widths. The structures were relaxed beforehand in our DFT code's HSE06. The runs have the one k-point (¼, ¼, ¼). The electron leaves the cell, and the hole's periodic images are removed by this study's own solution of Komsa and Pasquarello's model, with the layers' calculated optical permittivities. That leaves a lone hole at its nearest interface, with the thick layer on each side going on for ever, and with any layer of under 8.5 Å between them as it is. No layer has free carriers. The defect has the lowest form that a search found near its site, from starts that were built by rule or proposed by learned potentials. It's named as it was built, and its bonds show what it became. Only a few of the added and near atoms have a hole. Most near ones were picked for a bond to an added atom or for the largest change of their potential in our DFT code, so they aren't typical. Each charge has the spin that a search for lower electronic states found in our DFT code, and keeps it with the hole. Of the charges that stayed at the defect, those given are up to three that HSE06 has lowest as the Fermi level crosses the upper half of the gap of amorphous InGa₃Zn₂O₈, with the one at its top, and the neutral one of a bare O vacancy. None under −4 was tried, and those over +4 only for some impurities and added protons. The defect's own images are removed by that model too, with static permittivities, and its cell is lined up with the clean stack at the far atoms. Each binding energy is calculated as a difference from the same line in a gas. A shift uses no measured value. The valence edge of amorphous InGa₃Zn₂O₈ is its bulk's, at the layer's middle in the clean stack, in each functional's own bands, and a crystal's includes spin–orbit coupling. Its distance from this cell's last filled level is our DFT code's, with r²SCAN's for PBEsol. A measurement from the Fermi level is higher by that level's height over the edge. Against measurements, this study's HSE06 values (r²SCAN's at metals) were off on average by 0.32 eV (28.4%) in 55 shifts of atoms at interfaces or defects (with the right sign in 50 of the 51 of 0.3 eV or more), 0.33 eV (12.1%) in 16 shifts between layers (with the right sign in 16 of the 16 of 0.3 eV or more) and 0.42 eV (42% of a typical shift of 1 eV) in 38 lines counted from another element's or from a metal's Fermi level. Our marks are 25% with nine right signs in ten for each of the first two groups, and 0.5 eV for the third. By those, the first misses. Without GeO₂'s values, whose miss led us to change Ge's PAW file, the first group was 0.29 eV (26.6%) off, and the first misses. 49 more measured values have no calculated one. A measured peak's assignment to a bonding is itself often inferred, and some were measured on another shell, as Ga's and Ge's 3d. As a test of the frozen core, HSE06's shifts between gas molecules were set against all-electron ΔSCF in PySCF: Hf 4f was, on average over 3 shifts, 0.29 eV (21%) too large. Each value is one atom's, in one small model, and atoms of one bonding differ by a few tenths of an eV in a glass. The core is frozen but for the hole."}, {"for": ["50%: a vacancy of O, with F (built at O213), 0.9 Å into the amorphous InGaZnO₄ from interface 1: Hf161, bonded to the added F, with bonds to five O and one F"], "about": "XPS binding energies by ΔSCF in VASP 6.6.1, with plane waves to 420 eV and PAW potentials, in the screened hybrid HSE06, the meta-GGA r²SCAN and the GGA PBEsol, each self-consistent. A binding energy is the total energy with one core electron taken from one atom, less the ground state's, with the atoms held. The valence electrons relax about the hole. The hole is spherical and has no spin, and the other core electrons are frozen, so there are no multiplets, spin–orbit splittings, satellites or widths. The structures were relaxed beforehand in our DFT code's HSE06. The runs have the one k-point (¼, ¼, ¼). The electron leaves the cell, and the hole's periodic images are removed by this study's own solution of Komsa and Pasquarello's model, with the layers' calculated optical permittivities. That leaves a lone hole at its nearest interface, with the thick layer on each side going on for ever, and with any layer of under 8.5 Å between them as it is. No layer has free carriers. The defect has the lowest form that a search found near its site, from starts that were built by rule or proposed by learned potentials. It's named as it was built, and its bonds show what it became. Only a few of the added and near atoms have a hole. Most near ones were picked for a bond to an added atom or for the largest change of their potential in our DFT code, so they aren't typical. Each charge has the spin that a search for lower electronic states found in our DFT code, and keeps it with the hole. Of the charges that stayed at the defect, those given are up to three that HSE06 has lowest as the Fermi level crosses the upper half of the gap of amorphous InGaZnO₄, with the one at its top, and the neutral one of a bare O vacancy. None under −4 was tried, and those over +4 only for some impurities and added protons. The defect's own images are removed by that model too, with static permittivities, and its cell is lined up with the clean stack at the far atoms. Each binding energy is calculated as a difference from the same line in a gas. A shift uses no measured value. The valence edge of amorphous InGaZnO₄ is its bulk's, at the layer's middle in the clean stack, in each functional's own bands, and a crystal's includes spin–orbit coupling. Its distance from this cell's last filled level is our DFT code's, with r²SCAN's for PBEsol. A measurement from the Fermi level is higher by that level's height over the edge. Against measurements, this study's HSE06 values (r²SCAN's at metals) were off on average by 0.32 eV (28.4%) in 55 shifts of atoms at interfaces or defects (with the right sign in 50 of the 51 of 0.3 eV or more), 0.33 eV (12.1%) in 16 shifts between layers (with the right sign in 16 of the 16 of 0.3 eV or more) and 0.42 eV (42% of a typical shift of 1 eV) in 38 lines counted from another element's or from a metal's Fermi level. Our marks are 25% with nine right signs in ten for each of the first two groups, and 0.5 eV for the third. By those, the first misses. Without GeO₂'s values, whose miss led us to change Ge's PAW file, the first group was 0.29 eV (26.6%) off, and the first misses. 49 more measured values have no calculated one. A measured peak's assignment to a bonding is itself often inferred, and some were measured on another shell, as Ga's and Ge's 3d. As a test of the frozen core, HSE06's shifts between gas molecules were set against all-electron ΔSCF in PySCF: Hf 4f was, on average over 3 shifts, 0.29 eV (21%) too large. Each value is one atom's, in one small model, and atoms of one bonding differ by a few tenths of an eV in a glass. The core is frozen but for the hole."}], "members": [{"member": "25%: a vacancy of O, with F (built at O213), 1.1 Å into the amorphous InGa₃Zn₂O₈ from interface 1: Hf161, bonded to the added F, with bonds to five O and one F", "note": "With the defect in charge +1, 21 bonds beyond the defect's own atoms have formed or broken, so the changes include a rearrangement of the stack.", "HSE06": -0.19, "r²SCAN": -0.18, "PBEsol": -0.18}, {"member": "50%: a vacancy of O, with F (built at O213), 0.9 Å into the amorphous InGaZnO₄ from interface 1: Hf161, bonded to the added F, with bonds to five O and one F", "note": "With the defect in charge +1, 29 bonds beyond the defect's own atoms have formed or broken, so the changes include a rearrangement of the stack.", "HSE06": -0.31, "r²SCAN": -0.3, "PBEsol": -0.29}], "agreement": {"margin": 0.1, "all methods": {"on_each_member's_sign": {"agree": 2, "disagree": 0}, "on_each_pair's_order": {"agree": 1, "disagree": 0}}, "r²SCAN against HSE06": {"on_each_member's_sign": {"agree": 2, "disagree": 0}, "on_each_pair's_order": {"agree": 1, "disagree": 0}, "mean_difference": 0.01, "mean_absolute_difference_as_percent_of_the_mean_size": 4.0, "mean_absolute_difference_in_changes_between_members_as_percent_of_their_mean_size": 0.0}, "PBEsol against HSE06": {"on_each_member's_sign": {"agree": 2, "disagree": 0}, "on_each_pair's_order": {"agree": 1, "disagree": 0}, "mean_difference": 0.015, "mean_absolute_difference_as_percent_of_the_mean_size": 6.0, "mean_absolute_difference_in_changes_between_members_as_percent_of_their_mean_size": 8.3}}}, {"quantity": "the change that the defect makes in an atom's O 1s binding energy, in eV, with the defect in charge +1", "methods_and_checks": [{"for": ["25%: a vacancy of O, with F (built at O213), 1.1 Å into the amorphous InGa₃Zn₂O₈ from interface 1: O197, 2.9 Å from the defect's centre, with bonds to three Ga"], "about": "XPS binding energies by ΔSCF in VASP 6.6.1, with plane waves to 420 eV and PAW potentials, in the screened hybrid HSE06, the meta-GGA r²SCAN and the GGA PBEsol, each self-consistent. A binding energy is the total energy with one core electron taken from one atom, less the ground state's, with the atoms held. The valence electrons relax about the hole. The hole is spherical and has no spin, and the other core electrons are frozen, so there are no multiplets, spin–orbit splittings, satellites or widths. The structures were relaxed beforehand in our DFT code's HSE06. The runs have the one k-point (¼, ¼, ¼). The electron leaves the cell, and the hole's periodic images are removed by this study's own solution of Komsa and Pasquarello's model, with the layers' calculated optical permittivities. That leaves a lone hole at its nearest interface, with the thick layer on each side going on for ever, and with any layer of under 8.5 Å between them as it is. No layer has free carriers. The defect has the lowest form that a search found near its site, from starts that were built by rule or proposed by learned potentials. It's named as it was built, and its bonds show what it became. Only a few of the added and near atoms have a hole. Most near ones were picked for a bond to an added atom or for the largest change of their potential in our DFT code, so they aren't typical. Each charge has the spin that a search for lower electronic states found in our DFT code, and keeps it with the hole. Of the charges that stayed at the defect, those given are up to three that HSE06 has lowest as the Fermi level crosses the upper half of the gap of amorphous InGa₃Zn₂O₈, with the one at its top, and the neutral one of a bare O vacancy. None under −4 was tried, and those over +4 only for some impurities and added protons. The defect's own images are removed by that model too, with static permittivities, and its cell is lined up with the clean stack at the far atoms. Each binding energy is calculated as a difference from the same line in a gas, and put on an absolute scale by the measured O 1s at 539.9 eV in H₂O (as given in Huang, J. Chem. Theory Comput., 20, 7990, 2024). A shift uses no measured value. The valence edge of amorphous InGa₃Zn₂O₈ is its bulk's, at the layer's middle in the clean stack, in each functional's own bands, and a crystal's includes spin–orbit coupling. Its distance from this cell's last filled level is our DFT code's, with r²SCAN's for PBEsol. A measurement from the Fermi level is higher by that level's height over the edge. Against measurements, this study's HSE06 values (r²SCAN's at metals) were off on average by 0.32 eV (28.4%) in 55 shifts of atoms at interfaces or defects (with the right sign in 50 of the 51 of 0.3 eV or more), 0.33 eV (12.1%) in 16 shifts between layers (with the right sign in 16 of the 16 of 0.3 eV or more) and 0.42 eV (42% of a typical shift of 1 eV) in 38 lines counted from another element's or from a metal's Fermi level. Our marks are 25% with nine right signs in ten for each of the first two groups, and 0.5 eV for the third. By those, the first misses. Without GeO₂'s values, whose miss led us to change Ge's PAW file, the first group was 0.29 eV (26.6%) off, and the first misses. 49 more measured values have no calculated one. A measured peak's assignment to a bonding is itself often inferred, and some were measured on another shell, as Ga's and Ge's 3d. Of the shifts in the first two groups, O's 12 were 0.50 eV (32.1%) off. As a test of the frozen core, HSE06's shifts between gas molecules were set against all-electron ΔSCF in PySCF: O 1s was, on average over 15 shifts, 0.02 eV (1%) off. Each value is one atom's, in one small model, and atoms of one bonding differ by a few tenths of an eV in a glass. The core is frozen but for the hole."}, {"for": ["50%: a vacancy of O, with F (built at O213), 0.9 Å into the amorphous InGaZnO₄ from interface 1: O85, 2.9 Å from the defect's centre, with bonds to three Zn and one In"], "about": "XPS binding energies by ΔSCF in VASP 6.6.1, with plane waves to 420 eV and PAW potentials, in the screened hybrid HSE06, the meta-GGA r²SCAN and the GGA PBEsol, each self-consistent. A binding energy is the total energy with one core electron taken from one atom, less the ground state's, with the atoms held. The valence electrons relax about the hole. The hole is spherical and has no spin, and the other core electrons are frozen, so there are no multiplets, spin–orbit splittings, satellites or widths. The structures were relaxed beforehand in our DFT code's HSE06. The runs have the one k-point (¼, ¼, ¼). The electron leaves the cell, and the hole's periodic images are removed by this study's own solution of Komsa and Pasquarello's model, with the layers' calculated optical permittivities. That leaves a lone hole at its nearest interface, with the thick layer on each side going on for ever, and with any layer of under 8.5 Å between them as it is. No layer has free carriers. The defect has the lowest form that a search found near its site, from starts that were built by rule or proposed by learned potentials. It's named as it was built, and its bonds show what it became. Only a few of the added and near atoms have a hole. Most near ones were picked for a bond to an added atom or for the largest change of their potential in our DFT code, so they aren't typical. Each charge has the spin that a search for lower electronic states found in our DFT code, and keeps it with the hole. Of the charges that stayed at the defect, those given are up to three that HSE06 has lowest as the Fermi level crosses the upper half of the gap of amorphous InGaZnO₄, with the one at its top, and the neutral one of a bare O vacancy. None under −4 was tried, and those over +4 only for some impurities and added protons. The defect's own images are removed by that model too, with static permittivities, and its cell is lined up with the clean stack at the far atoms. Each binding energy is calculated as a difference from the same line in a gas, and put on an absolute scale by the measured O 1s at 539.9 eV in H₂O (as given in Huang, J. Chem. Theory Comput., 20, 7990, 2024). A shift uses no measured value. The valence edge of amorphous InGaZnO₄ is its bulk's, at the layer's middle in the clean stack, in each functional's own bands, and a crystal's includes spin–orbit coupling. Its distance from this cell's last filled level is our DFT code's, with r²SCAN's for PBEsol. A measurement from the Fermi level is higher by that level's height over the edge. Against measurements, this study's HSE06 values (r²SCAN's at metals) were off on average by 0.32 eV (28.4%) in 55 shifts of atoms at interfaces or defects (with the right sign in 50 of the 51 of 0.3 eV or more), 0.33 eV (12.1%) in 16 shifts between layers (with the right sign in 16 of the 16 of 0.3 eV or more) and 0.42 eV (42% of a typical shift of 1 eV) in 38 lines counted from another element's or from a metal's Fermi level. Our marks are 25% with nine right signs in ten for each of the first two groups, and 0.5 eV for the third. By those, the first misses. Without GeO₂'s values, whose miss led us to change Ge's PAW file, the first group was 0.29 eV (26.6%) off, and the first misses. 49 more measured values have no calculated one. A measured peak's assignment to a bonding is itself often inferred, and some were measured on another shell, as Ga's and Ge's 3d. Of the shifts in the first two groups, O's 12 were 0.50 eV (32.1%) off. As a test of the frozen core, HSE06's shifts between gas molecules were set against all-electron ΔSCF in PySCF: O 1s was, on average over 15 shifts, 0.02 eV (1%) off. Each value is one atom's, in one small model, and atoms of one bonding differ by a few tenths of an eV in a glass. The core is frozen but for the hole."}], "members": [{"member": "25%: a vacancy of O, with F (built at O213), 1.1 Å into the amorphous InGa₃Zn₂O₈ from interface 1: O197, 2.9 Å from the defect's centre, with bonds to three Ga", "note": "With the defect in charge +1, 21 bonds beyond the defect's own atoms have formed or broken, so the changes include a rearrangement of the stack.", "HSE06": 1.01, "r²SCAN": 0.97, "PBEsol": 0.92}, {"member": "50%: a vacancy of O, with F (built at O213), 0.9 Å into the amorphous InGaZnO₄ from interface 1: O85, 2.9 Å from the defect's centre, with bonds to three Zn and one In", "note": "With the defect in charge +1, 29 bonds beyond the defect's own atoms have formed or broken, so the changes include a rearrangement of the stack.", "HSE06": 0.76, "r²SCAN": 0.73, "PBEsol": 0.69}], "agreement": {"margin": 0.1, "all methods": {"on_each_member's_sign": {"agree": 2, "disagree": 0}, "on_each_pair's_order": {"agree": 1, "disagree": 0}}, "r²SCAN against HSE06": {"on_each_member's_sign": {"agree": 2, "disagree": 0}, "on_each_pair's_order": {"agree": 1, "disagree": 0}, "mean_difference": -0.035, "mean_absolute_difference_as_percent_of_the_mean_size": 4.0, "mean_absolute_difference_in_changes_between_members_as_percent_of_their_mean_size": 4.0}, "PBEsol against HSE06": {"on_each_member's_sign": {"agree": 2, "disagree": 0}, "on_each_pair's_order": {"agree": 1, "disagree": 0}, "mean_difference": -0.08, "mean_absolute_difference_as_percent_of_the_mean_size": 9.0, "mean_absolute_difference_in_changes_between_members_as_percent_of_their_mean_size": 8.0}}}]}